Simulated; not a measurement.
{"formula": "NaPtVO5", "space_group": "C2/c", "property": "magnetic ground state among collinear orders", "method": {"name": "r²SCAN", "program": "dft", "known_error": "On oxides and halides that come out as metals without a U in our tests, it told rightly whether a magnet has a net moment or is an antiferromagnet in 25 of 44, and gave moments to 32 of 38 that have no magnetic order. Its competing phases and elements may have used any of our builds. Put on one zero, their energies agreed within 0.13 meV per atom in nine of ten, but about one magnetic run in fifty ended in another state."}, "notes": ["The moments are spins alone, and a site's is that within a sphere whose radius is about 0.4 of its atom's shortest bond.", "A label such as O1 counts that element's sites, in the structure's order.", "The values with spin–orbit coupling rest on a further run, with no atom moved and the spins started along c. All the others leave it out.", "Without a U, r²SCAN can turn an insulating oxide or halide with moments into a metal.", "r²SCAN can give a metal moments that are too large, or that the real one lacks, and can choose the wrong order."], "caution": "Some of these results are doubtful; see the notes after them.", "values": {"magnetic_order": "ferromagnetic", "kind_of_order_is_decided_in_this_method": false, "net_moment_μB_per_formula_unit": 0.13, "magnetisation_T": 0.016, "site_moments_μB": {"Pt": 0.04, "V": -0.04, "O1": 0.13}, "spin_polarisation_at_fermi_level_percent": -43, "with_spin_orbit": {"net_spin_moment_μB_per_formula_unit": 0.17}, "without_it_on_the_same_k_points": {"net_spin_moment_μB_per_formula_unit": 0.2}, "list_of_orders": [{"order": "parallel spins", "energy_meV_per_magnetic_atom": 0}, {"order": "no moments", "energy_meV_per_magnetic_atom": 3.6}]}, "structure": {"cell": {"a": 6.644, "b": 8.985, "c": 7.173, "beta": 113.6}, "sites": [["Na", "4e", 0, 0.3376, 0.25], ["Pt", "4a", 0, 0, 0], ["V", "4e", 0, 0.6853, 0.25], ["O", "4e", 0, 0.0902, 0.25], ["O", "8f", 0.1114, 0.1998, 0.6251], ["O", "8f", 0.1911, 0.4308, 0.9237]], "relaxed_in": "r²SCAN", "starting_structure": "a calculated one from the Alexandria database"}, "ground_state": {"method": "r²SCAN", "program": "dft", "energy_above_hull_meV_per_atom": 67}, "notes_on_the_results": {"notes": ["By their coarse meshes of k-points, the list's energies can be several meV off.", "The polarisation is averaged over about 0.1 eV, and is negative since it favours the minority spin.", "The magnetic order is undecided, since a rougher run with opposed spins, which are slight within the atomic spheres, ended near or below parallel spins and wasn't followed up. The values are for the lowest of the other states.", "No state is clearly lower than this one, of those found from seven collinear starts. The list's distances and energies, per magnetic atom, are from rougher runs with fewer k-points, on the structure relaxed from parallel spins. With the two compared states relaxed and with the full k-points, the best other state lies 11.3 meV per magnetic atom higher. One rougher run, whose opposed spins are slight within the atomic spheres, ended 1.7 meV per magnetic atom below parallel spins, and isn't counted among the other states. So parallel spins may lead by less or not at all. The atoms that count as magnetic here are 1/5 of the O."]}}